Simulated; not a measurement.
{"material": "a partly or wholly ordered cell of Co₉₀P₁₀", "nominal_atomic_percent": {"Co": 90.0, "P": 10.0}, "how_its_cells_were_made": "The learned potential PET-OMat-S 1.0 cooled 4 melts of about 100 atoms (starting temperature 1700 to 1900 K) at 21 to 170 K/ps, with its pressure corrected to DFT's, to 45% of their starting temperature, and then to 300 K in a few ps. VASP, in r²SCAN at one k-point, with collinear spin from a ferromagnetic start, then relaxed each glass's atoms and volume at 0 K. So fast a quench leaves more disorder than a real glass has, and the composition may really crystallise or unmix.", "caution": "Some of these results are doubtful; see the notes after them.", "cell": "Number 4 of 4.", "atoms_in_the_cell": {"Co": 90, "P": 10}, "structure": {"method": "A learned potential's quench, relaxed in r²SCAN by VASP.", "cubic_cell_side_angstrom": 10.299, "positions_angstrom": {"Co": [[9.05, 5.95, 1.77], [8.04, 0.7, 1.2], [3.21, 6.34, 4.25], [3.61, 0.4, 1.67], [2.99, 3.34, 9.42], [5.75, 3.88, 2.5], [8.69, 1.61, 5.9], [0.27, 1.36, 4.47], [7.89, 5.17, 3.64], [0.9, 6.46, 0.73], [5.74, 7.01, 10.3], [9.63, 9.6, 5.8], [2.44, 5.57, 9.0], [1.06, 7.42, 4.83], [1.6, 2.1, 0.68], [9.4, 2.29, 10.22], [4.75, 4.73, 0.03], [2.01, 8.77, 1.11], [7.31, 6.76, 5.45], [3.97, 9.23, 9.75], [3.56, 4.17, 3.35], [8.08, 1.38, 3.66], [6.29, 8.91, 8.83], [1.0, 2.34, 8.52], [8.53, 9.5, 9.48], [5.72, 8.72, 6.55], [7.57, 9.02, 5.01], [4.12, 2.71, 1.28], [9.69, 5.59, 5.2], [7.43, 1.39, 9.07], [6.21, 0.75, 5.14], [6.92, 7.14, 2.54], [1.71, 0.08, 9.25], [3.13, 1.5, 7.65], [8.05, 6.95, 9.85], [5.3, 7.97, 4.14], [1.71, 2.86, 3.0], [3.02, 8.75, 3.38], [1.53, 0.4, 2.66], [8.44, 5.56, 7.49], [8.24, 8.04, 7.42], [2.36, 6.5, 6.8], [6.77, 4.4, 8.82], [6.69, 3.06, 4.53], [8.13, 3.31, 2.13], [2.56, 3.72, 7.11], [2.52, 4.59, 1.18], [1.55, 9.81, 4.9], [2.02, 7.9, 9.03], [4.21, 7.34, 8.31], [5.26, 0.48, 7.66], [4.48, 4.86, 7.93], [0.05, 0.16, 0.67], [10.21, 6.57, 8.86], [6.3, 4.67, 6.37], [9.95, 1.8, 2.23], [6.89, 5.26, 1.06], [9.56, 0.84, 8.13], [2.42, 2.09, 5.24], [5.68, 0.53, 0.15], [8.99, 8.38, 1.48], [4.89, 8.6, 1.66], [1.16, 0.66, 6.81], [6.81, 2.39, 7.07], [9.77, 3.55, 3.97], [5.65, 5.51, 4.16], [7.56, 10.25, 7.14], [9.42, 9.91, 3.31], [4.71, 6.07, 2.12], [4.83, 6.6, 6.12], [3.89, 0.09, 5.47], [0.85, 5.59, 3.12], [0.71, 4.26, 9.72], [1.64, 4.57, 5.03], [8.75, 4.65, 10.02], [5.14, 2.59, 8.87], [6.63, 2.87, 0.41], [0.35, 2.94, 6.2], [0.53, 4.87, 7.43], [2.97, 9.31, 7.42], [6.39, 6.6, 7.92], [6.97, 9.57, 2.89], [3.47, 6.91, 0.25], [8.99, 3.21, 8.04], [4.31, 2.03, 3.79], [0.08, 4.01, 1.57], [9.06, 7.46, 3.8], [0.2, 8.95, 7.89], [4.68, 2.58, 6.21], [6.08, 1.53, 2.35]], "P": [[3.29, 8.17, 5.55], [2.58, 6.8, 2.24], [8.38, 3.92, 5.86], [6.91, 8.86, 0.72], [10.23, 7.12, 6.68], [0.68, 8.48, 2.9], [4.84, 10.12, 3.42], [0.14, 8.42, 10.09], [3.97, 4.61, 5.59], [3.56, 1.18, 9.85]]}}, "density": {"method": "The volume that VASP's r²SCAN gave after the learned potential's quench.", "known_error": "Against 31 measured amorphous metals it was 3% high on average, and its root-mean-square error in a change was 9%.", "g_per_cm3": 8.53}, "notes_on_the_results": {"caution": ["This cell is ordered, wholly or in part, by the strength of its Bragg reflections. So its values needn't be a glass's, and the glass's means leave it out."]}}